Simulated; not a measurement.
{"formula": "HfCrCo", "space_group": "Imma", "property": "relaxed structure and formation energy", "method": {"name": "r²SCAN", "program": "dft", "known_error": "On magnetic metals in our tests, it missed measured formation enthalpies by 0.08 eV per atom and volumes by 2% on average. Its competing phases and elements may have used any of our builds. Put on one zero, their energies agreed within 0.13 meV per atom in nine of ten, but about one magnetic run in fifty ended in another state."}, "notes": ["A learned potential took the relaxation's first steps, and DFT finished it. No distortion of lower symmetry was looked for, except any that an order of spins or orbitals brings, so the crystal may be unstable against one.", "The values with spin–orbit coupling rest on a further run, with no atom moved and the spins started along c. All the others leave it out.", "The hull is built from a list of measured and predicted phases of these elements, in the same method. Most of those were relaxed by a learned potential and then loosely by DFT, which in a few left the potential's cell as it was.", "In our tests the cohesive energies of 22 transition metals missed by 0.4 eV per atom on average, and a compound carries its elements' errors in proportion.", "The states at the Fermi level are averaged over about 0.1 eV.", "Our list of phases has no other structure of this formula, so none was compared.", "r²SCAN puts the magnetic metals Cr, Fe and Co too low in energy beside many of their compounds, so one that has been made can seem unstable, most of all where that element is among its competing phases. In our tests, the formation energies of CoSb, Co₂P, Zr₂Co, HfCo₂, FeGe, FeSi and Cr₃Si lay about 0.1 to 0.2 eV per atom above measured ones, but those of Pt's alloys with Cr or Fe (CrPt₃, FePt, FePt₃ and Fe₃Pt) lay about as far below.", "r²SCAN can give a metal moments that are too large, or that the real one lacks, and can choose the wrong order."], "structure": {"cell": {"a": 4.747, "b": 5.088, "c": 7.168}, "sites": [["Hf", "4e", 0, 0.25, 0.6226], ["Cr", "4c", 0.25, 0.25, 0.25], ["Co", "4a", 0, 0, 0]], "relaxed_in": "r²SCAN", "before_relaxation": {"source": "a calculated one from the Alexandria database", "space_group": "Imma", "cell": {"a": 4.691, "b": 5.069, "c": 7.149}, "sites": [["Hf", "4e", 0, 0.25, 0.6199], ["Cr", "4c", 0.25, 0.25, 0.25], ["Co", "4a", 0, 0, 0]]}}, "values": {"formation_energy_eV_per_atom": -0.106, "energy_above_hull_meV_per_atom": 169, "cohesive_energy_eV_per_atom": 4.96, "band_gap_eV": 0.0, "states_at_fermi_level_per_eV_per_atom": 0.69, "unenhanced_sommerfeld_coefficient_mJ_per_K2_per_mol_of_atoms": 1.63, "density_g_per_cm3": 11.1, "volume_Å3_per_atom": 14.43, "magnetic_order": "antiferromagnetic", "kind_of_order_is_decided_in_this_method": true, "net_moment_μB_per_formula_unit": 0.0, "formation_energy_with_spin_orbit_eV_per_atom": -0.111, "band_gap_with_spin_orbit_eV": 0.0, "states_at_fermi_level_with_spin_orbit_per_eV_per_atom": 0.69, "dimensions_of_bonding": 3, "is_polar": false, "nearest_neighbours_Å": {"Cr–Cr": 2.37, "Cr–Co": 2.5, "Hf–Co": 2.83}, "neighbours": {"Hf": "6 Co (4 at 2.83 and 2 at 2.99 Å), 6 Cr (2 at 2.92 and 4 at 2.95 Å) and 4 Hf (2 at 2.99 and 2 at 3.09 Å)", "Cr": "2 Cr at 2.37 Å, 4 Co at 2.50 Å and 6 Hf (2 at 2.92 and 4 at 2.95 Å) [icosahedron]", "Co": "4 Cr at 2.50 Å, 2 Co at 2.54 Å and 6 Hf (4 at 2.83 and 2 at 2.99 Å) [icosahedron]"}, "lowest_mixture_of_other_formulas": [{"formula": "HfCo", "space_group": "Pm-3m", "share_of_atoms": 0.667, "formation_energy_eV_per_atom": -0.412, "structure_is_from": "the Materials Project"}, {"formula": "Cr", "share_of_atoms": 0.333}], "energy_above_that_mixture_meV_per_atom": 169}, "notes_on_the_results": {"notes": ["The formation energy is relative to hcp Hf, antiferromagnetic bcc Cr and ferromagnetic fcc Co (lower in r²SCAN than its usual form)."]}, "run_times": {"relaxation_and_ground_state": ["The learned potential PET-OMat, first guess at the structure, which DFT may not use (6 atoms): 9 s on 4 vCPUs (AMD EPYC).", "r²SCAN single point, 23 runs: from 12 s (6 atoms, 7×7×7 k-mesh, light settings) to 1.7 min (12 atoms, 150 k-points, spin-polarised, light settings) on 4 vCPUs (Intel Xeon), summing to 19 min.", "r²SCAN single point, 8 runs (spin-polarised): from 11 s (6 atoms, 300 k-points, light settings) to 40 s (6 atoms, 1,152 k-points) on 16 vCPUs, summing to 2.9 min.", "r²SCAN relaxation, 9 runs (spin-polarised): from 8 s (6 atoms, 432 k-points, 4 steps) to 94 s (6 atoms, 7×7×7 k-mesh, 13 steps) on 16 vCPUs, summing to 5.5 min.", "r²SCAN relaxation, 2 runs (6 atoms): 27 s (8×8×8 k-mesh, 3 steps) and 29 s (432 k-points, 6 steps) on 4 vCPUs (Intel Xeon).", "r²SCAN single point, 2 runs (6 atoms, spin-polarised, light settings): 53 s (7×7×7 k-mesh) and 58 s (300 k-points) on 4 vCPUs (Intel Xeon).", "r²SCAN single point with band energies (6 atoms, 1,056 k-points, bands at 672 k-points, spin-polarised): 31 s on 16 vCPUs (AMD EPYC).", "r²SCAN single point with density of states (6 atoms, 6×6×6 k-mesh, 12×12×12 k-mesh for the density of states, spin-polarised): 10 s on 16 vCPUs (AMD EPYC).", "r²SCAN+SOC single point with density of states (6 atoms, 6×6×6 k-mesh, 12×12×12 k-mesh for the density of states): 41 s on 16 vCPUs (AMD EPYC).", "Together these used 4.1 vCPU-hours."]}}